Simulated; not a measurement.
{"formula": "CsCO2N5", "space_group": "C2/c", "property": "electric field gradients and quadrupole couplings", "method": {"name": "r²SCAN", "program": "dft", "known_error": "In our tests on 74 crystals, 83 quadrupole couplings of various elements lay typically 10% from the measured ones, and within 25% four times in five, though small ones can be far off."}, "notes": ["The gradients are for atoms at rest. Vzz is the tensor's principal value of largest size. A coupling is the size of eQVzz/h, for the isotope's tabulated quadrupole moment Q (Stone, IAEA, INDC(NDS)-0833, 2021). A site's number counts its element's sites in the structure's order.", "The remaining notes are on the crystal's structure and ground state.", "The gap in r²SCAN is typically 20 to 30% too narrow, by our tests."], "values": {"sites": {"Cs": {"Vzz_1e21_V_per_m2": -2.58, "asymmetry": 0.38, "isotope": "133Cs", "quadrupole_coupling_size_MHz": 0.214, "highest_NQR_line_MHz": 0.045}, "C": {"Vzz_1e21_V_per_m2": 1.61, "asymmetry": 0.11}, "O1": {"Vzz_1e21_V_per_m2": -22.2, "asymmetry": 0.68, "isotope": "17O", "quadrupole_coupling_size_MHz": 13.7, "highest_NQR_line_MHz": 3.83}, "O2": {"Vzz_1e21_V_per_m2": -22.0, "asymmetry": 0.74, "isotope": "17O", "quadrupole_coupling_size_MHz": 13.6, "highest_NQR_line_MHz": 3.76}, "N1": {"Vzz_1e21_V_per_m2": -9.19, "asymmetry": 0.45, "Vzz_axis": "at 56° to its shortest bond (to N)", "isotope": "14N", "quadrupole_coupling_size_MHz": 4.54, "highest_NQR_line_MHz": 3.92}, "N2": {"Vzz_1e21_V_per_m2": -9.1, "asymmetry": 0.47, "Vzz_axis": "at 56° to its shortest bond (to N)", "isotope": "14N", "quadrupole_coupling_size_MHz": 4.5, "highest_NQR_line_MHz": 3.9}, "N3": {"Vzz_1e21_V_per_m2": -8.83, "asymmetry": 0.2, "Vzz_axis": "at 61° to its shortest bond (to N)", "isotope": "14N", "quadrupole_coupling_size_MHz": 4.36, "highest_NQR_line_MHz": 3.5}, "N4": {"Vzz_1e21_V_per_m2": -8.74, "asymmetry": 0.21, "Vzz_axis": "at 61° to its shortest bond (to N)", "isotope": "14N", "quadrupole_coupling_size_MHz": 4.32, "highest_NQR_line_MHz": 3.47}, "N5": {"Vzz_1e21_V_per_m2": -2.02, "asymmetry": 0.3, "Vzz_axis": "at 61° to its shortest bond (to O)", "isotope": "14N", "quadrupole_coupling_size_MHz": 1.0, "highest_NQR_line_MHz": 0.824}}}, "structure": {"cell": {"a": 16.128, "b": 4.892, "c": 14.894, "beta": 105.41}, "sites": [["Cs", "8f", 0.1164, 0.0553, 0.3916], ["C", "8f", 0.1352, 0.3239, 0.1341], ["O", "8f", 0.1946, 0.0403, 0.7231], ["O", "8f", 0.245, 0.072, 0.107], ["N", "8f", 0.0355, 0.4104, 0.6388], ["N", "8f", 0.0691, 0.3326, 0.57], ["N", "8f", 0.0767, 0.3715, 0.1807], ["N", "8f", 0.1326, 0.501, 0.0655], ["N", "8f", 0.1953, 0.1044, 0.1564]], "relaxed_in": "r²SCAN", "starting_structure": "a measured one from the Crystallography Open Database"}, "ground_state": {"method": "r²SCAN", "program": "dft", "energy_above_hull_meV_per_atom": 614, "magnetic_order": "none"}, "notes_on_the_results": {"notes": ["By Löwdin's projections, N1's p orbital along the axis of Vzz holds 1.46 electrons, and the two across it 1.06 each on average; N2's p orbital along the axis of Vzz holds 1.47 electrons, and the two across it 1.06 each on average; N3's p orbital along the axis of Vzz holds 1.51 electrons, and the two across it 1.11 each on average. These counts move charge from anions to cations, so they compare only between sites with like neighbours, and to about 0.03 electron. In our tests such counts followed large changes of a gradient, but not always those of about 10%."]}, "run_times": {"this_property": ["r²SCAN single point with electric field gradients (36 atoms, 80 k-points): 14 s on 16 vCPUs (AMD EPYC).", "r²SCAN single point (36 atoms, 80 k-points): 23 s on 16 vCPUs (AMD EPYC).", "Together these used 9.9 vCPU-minutes."]}}